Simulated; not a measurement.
{"formula": "Cu2O", "space_group": "Pn-3m", "property": "a dopant's or impurity's charge states, levels and formation energy", "of": {"defect": "V on Cu's site"}, "series": ["Guests on Cu's site in Cu2O (Pn-3m)", "V on Cu's site in different crystals"], "results": {"r²SCAN": {"method": {"name": "r²SCAN supercell at one k-point, searched from several starting structures in PBEsol, corrected for its size, and set against HSE06's band edges, with the energies of the states that are stable or nearly so from a larger supercell of 120 atoms", "program": "VASP 6.6.1 for the supercells and the alignment of the band edges, and our DFT code for the host's permittivities, gap in HSE06 and competing phases, with our own scripts for the search, the relaxations and the size correction", "known_error": "As it's run here, against 45 measured levels of 3d metals on a site (19 in Si or Ge), this method was 0.21 eV off on average, or 17% of the gap (101% at worst), and mostly too high, where guessing mid-gap is 24% off. Any that it didn't find in the gap (8) count as at its edge. That missed our pass mark, since it often mistook the change from one guest to another. As it's run here, 30 levels of 3d metals were 0.19 eV from measured ones on average, or 22% of their mean depth, and mostly too high. Any that it didn't find in the gap (1) count as at its edge. The tests of the method as it's run here weren't blind: the calculation, and our rules for which values count, were refined after results on those cases had been seen, though nothing was fitted to them. With earlier builds and no larger supercell, a blind test passed our mark on 28 levels of Ti to Cu, nearly all in tetrahedral semiconductors, whose depths were 0.18 eV from measured ones on average (21% of the mean depth), though both in gaps of over 3.5 eV were 0.8 eV too high. Formation energies were checked only for 8 interstitial 3d metals in Si, and were 0.43 eV (16%) from measured ones on average, and mostly too low.", "formation_energies": "They are VASP's, all lowered by 0.04 eV, which is our DFT code's difference from it on single points at a charge of +1, each with its own elements. That is because VASP's PAW files here are lighter. At a charge of −1 the shifted energy still lies about 0.11 eV below our DFT code's."}, "values": {"host_band_gap_in_HSE06_eV": 2.03, "stable_charges": [2, 1, 0, -1], "transition_levels": [{"charges": "+2/+1", "above_valence_band_eV": 0.44, "below_conduction_band_eV": 1.6}, {"charges": "+1/0", "above_valence_band_eV": 1.33, "below_conduction_band_eV": 0.7}, {"charges": "0/-1", "above_valence_band_eV": 1.41, "below_conduction_band_eV": 0.62}], "formation_energy_with_fermi_level_at_valence_band_top_eV": {"+2": 3.08, "+1": 3.52, "0": 4.84, "-1": 6.26, "-2": 8.6}, "formation_energy_with_fermi_level_in_mid_gap_eV": 4.53, "growth_for_these_energies": {"favours_the_defect": "most", "chemical_potentials_from_elements_at_0_K_eV": {"V": -4.94, "Cu": 0.0}, "in_equilibrium_with": ["the phases into which the crystal would decompose, in its place", "elemental Cu", "solid CuO from the Materials Project", "solid Cu₂V₂O₇ from the Materials Project"]}, "unpaired_electrons": {"+2": 2, "+1": 3, "0": null, "-1": 3}}, "bader_charges": {"method": "Bader's partition of r²SCAN's density in our DFT code, on VASP's structures and spins, in units of e. They are usually much smaller than formal charges.", "by_the_cell's_charge": {"+2": {"guest": 1.44, "atom_that_it_replaces": 0.57, "nearest_neighbours": [{"element": "O", "count": 2, "mean_charge": -1.19, "in_the_perfect_crystal": -1.15}]}, "+1": {"guest": 1.27, "atom_that_it_replaces": 0.57, "nearest_neighbours": [{"element": "O", "count": 2, "mean_charge": -1.2, "in_the_perfect_crystal": -1.15}]}, "0": {"guest": 1.06, "atom_that_it_replaces": 0.57, "nearest_neighbours": [{"element": "O", "count": 2, "mean_charge": -1.21, "in_the_perfect_crystal": -1.15}]}, "−1": {"guest": 1.26, "atom_that_it_replaces": 0.57, "nearest_neighbours": [{"element": "O", "count": 2, "mean_charge": -1.17, "in_the_perfect_crystal": -1.15}]}}}, "second_code": {"method": "Our DFT code repeated the stable states in r²SCAN as single points on VASP's structures and spins, with its own PAW files and its own energies of the elements. It then searched each for a lower electronic state, with the spin free and the atoms held. The structures, the band edges, any change in a larger supercell and any hydrogen-like estimate are taken from the first calculation, so those aren't checked.", "levels_above_valence_band": {"(+2/+1)": {"VASP_eV": 0.44, "dft_eV": 0.46, "difference_as_percent_of_the_gap": 1.3}, "(+1/0)": {"VASP_eV": 1.33, "dft_eV": 1.33, "difference_as_percent_of_the_gap": 0.0}, "(0/−1)": {"VASP_eV": 1.41, "dft_eV": 1.52, "difference_as_percent_of_the_gap": 5.5}}, "formation_energy_from_the_elements_in_mid_gap": {"VASP_eV": -0.36, "dft_eV": -0.41, "difference_as_percent": -12.4}, "search_by_charge": {"+2": "It found no state more than 0.05 eV lower.", "+1": "It found no state more than 0.05 eV lower.", "0": "It found no state more than 0.05 eV lower.", "−1": "It found no state more than 0.05 eV lower."}}}, "HSE06": {"method": {"name": "HSE06 supercell at one k-point, with the atoms relaxed from where r²SCAN left them after a search in PBEsol, and corrected for its size, with r²SCAN's changes of energy in a larger supercell of 120 atoms", "program": "Our DFT code, after the semilocal runs in VASP 6.6.1, with our own scripts for the search, the relaxations and the size correction", "known_error": "As it's run here, against 45 measured levels of 3d metals on a site (19 in Si or Ge), this method was 0.18 eV off on average, or 16% of the gap (101% at worst), where guessing mid-gap is 24% off. Any that it didn't find in the gap (7) count as at its edge. That missed our pass mark, since it often mistook the change from one guest to another. As it's run here, 30 levels of 3d metals were 0.18 eV from measured ones on average, or 21% of their mean depth. Any that it didn't find in the gap (5) count as at its edge. The tests of the method as it's run here weren't blind: the calculation, and our rules for which values count, were refined after results on those cases had been seen, though nothing was fitted to them."}, "values": {"host_band_gap_eV": 2.03, "stable_charges": [1, 0], "transition_levels": [{"charges": "+1/0", "above_valence_band_eV": 1.09, "below_conduction_band_eV": 0.95}], "capture_of_a_carrier": {"charge_before": 0, "captures": "hole", "zero_phonon_line_eV": 1.09, "relaxation_energy_eV": 0.07, "mean_phonon_energy_meV": null, "huang_rhys_factor": null, "classical_barrier_to_nonradiative_capture_eV": null, "emission_peak_if_radiative_eV": 1.02, "emission_width_at_300_K_eV": 0.14}}}, "DD-RSH-CAM": {"method": {"name": "DD-RSH-CAM supercell at one k-point, with the atoms relaxed from where r²SCAN left them after a search in PBEsol, and corrected for its size, with r²SCAN's changes of energy in a larger supercell of 120 atoms", "program": "Our DFT code, after the semilocal runs in VASP 6.6.1, with our own scripts for the search, the relaxations and the size correction", "known_error": "As it's run here, against 42 measured levels of 3d metals on a site (19 in Si or Ge), this method was 0.23 eV off on average, or 19% of the gap (89% at worst), where guessing mid-gap is 24% off. Any that it didn't find in the gap (7) count as at its edge. That missed our pass mark, since it often mistook the change from one guest to another. It gave no value for 3 more. As it's run here, 27 levels of 3d metals were 0.44 eV from measured ones on average, or 51% of their mean depth. We count that as a miss. Any that it didn't find in the gap (7) count as at its edge. It gave no value for 3 more, which may be the harder ones. The tests of the method as it's run here weren't blind: the calculation, and our rules for which values count, were refined after results on those cases had been seen, though nothing was fitted to them."}, "values": {"host_band_gap_eV": 2.34, "stable_charges": null, "transition_levels": [{"charges": "+2/+1", "above_valence_band_eV": null, "below_conduction_band_eV": null}, {"charges": "+1/0", "above_valence_band_eV": null, "below_conduction_band_eV": null}]}}}, "formation_energy_from_the_elements_in_mid_gap": {"about": "The guest comes from its element at 0 K, and any atom that it replaces returns to its own, so no compound limits their chemical potentials. The Fermi level is in the middle of HSE06's gap, and each method has its own lowest charge there. The elements have r²SCAN's structures and magnetic orders in each method, but for weak moments and moves worth under 0.05 eV, and any change that r²SCAN found in a larger supercell is added in each. Unless it's noted otherwise, the r²SCAN and rev-vdW-DF2 values are VASP's, shifted by our DFT code's difference from it on single points in r²SCAN. The HSE06 value comes from the same code and supercells as its levels, with no dispersion forces. The rev-vdW-DF2 value comes from single points in VASP on r²SCAN's structures and spins, at each charge within 0.5 eV of the lowest in r²SCAN. HSE06's and rev-vdW-DF2's formation energies haven't been checked against measurements. HSE06's value rests on elemental V, and a hybrid is poorly suited to a metal with partly filled d bands.", "r²SCAN": {"program": "VASP, shifted towards our DFT code", "charge": 1, "energy_eV": -0.41}, "HSE06": {"program": "our DFT code", "charge": 1, "energy_eV": -0.75, "by_charge_with_fermi_level_at_valence_band_top_eV": {"+1": -1.77, "0": -0.68}}, "rev-vdW-DF2": {"program": "VASP, shifted towards our DFT code", "charge": 1, "energy_eV": 0.14}, "agreement": {"on_the_sign": "they disagree", "spread_eV": 0.89, "spread_as_percent_of_the_mean_size": 205}}, "explaining_quantities": {"about": "These are for the first supercell, and the charges that came out stable, except those whose energy is only an estimate. Each functional relaxes from the last one's structure, and stops once it's predicted to gain under 8 meV more (16 in r²SCAN, after its first step), so distances may be a few hundredths of an Å off its own minimum, or still the last one's. One k-point can split bonds that should be equal, by as much as 6% for a soft centre in a narrow gap, and so a splitting of that size doesn't show a real distortion. A guest's move off its site may be false too. Orbitals are Kohn–Sham ones at the supercell's one k-point, which misses the band edges, and count from that functional's own valence-band top with no correction for the cell's charge, so they aren't transition levels. The nearest atoms needn't all be bonded.", "host_band_edges_on_r²SCAN's_structure_with_the_mean_potentials_aligned": {"r²SCAN": {"valence_band_top_eV": 0.0, "conduction_band_bottom_eV": 0.79}, "HSE06": {"valence_band_top_eV": -0.82, "conduction_band_bottom_eV": 1.21}}, "host_static_permittivity_in_r²SCAN_principal_values": [9.2, 9.2, 9.2], "r²SCAN": {"moments_and_shares": "within VASP's atomic spheres", "nearest_atoms_of_the_replaced_atom_Å": {"O": [1.84, 1.84]}, "by_charge": {"+2": {"nearest_atoms_Å": {"O": [1.87, 1.87]}, "guest_off_its_site_Å": 0.04, "largest_move_of_a_host_atom_Å": 0.1, "the_cell's_moment_μB": 2, "moment_on_the_guest_μB": 1.99, "highest_filled_orbital": {"eV": -0.21, "percent_on_the_guest": 3}, "lowest_empty_orbital": {"eV": 0.21, "percent_on_the_guest": 25}}, "+1": {"nearest_atoms_Å": {"O": [1.88, 1.88]}, "guest_off_its_site_Å": 0.2, "largest_move_of_a_host_atom_Å": 0.11, "the_cell's_moment_μB": 3, "moment_on_the_guest_μB": 2.19, "highest_filled_orbital": {"eV": 0.13, "percent_on_the_guest": 26}, "lowest_empty_orbital": {"eV": 0.76, "percent_on_the_guest": 73}}, "0": {"is_settled": false, "nearest_atoms_Å": {"O": [1.96, 1.96]}, "guest_off_its_site_Å": 0.01, "largest_move_of_a_host_atom_Å": 0.13, "the_cell's_moment_μB": 4, "moment_on_the_guest_μB": 2.64, "highest_filled_orbital": {"eV": 0.74, "percent_on_the_guest": 76}, "lowest_empty_orbital": {"eV": 1.14, "percent_on_the_guest": 2}}, "-1": {"nearest_atoms_Å": {"O": [1.75, 1.99]}, "guest_off_its_site_Å": 0.32, "largest_move_of_a_host_atom_Å": 1.95, "the_cell's_moment_μB": 3, "moment_on_the_guest_μB": 2.08, "highest_filled_orbital": {"eV": 0.84, "percent_on_the_guest": 49}, "lowest_empty_orbital": {"eV": 1.11, "percent_on_the_guest": 2}}}}, "HSE06": {"moments_and_shares": "Hirshfeld's and Voronoi's, in our DFT code", "nearest_atoms_of_the_replaced_atom_Å": {"O": [1.84, 1.84]}, "by_charge": {"+1": {"nearest_atoms_Å": {"O": [1.84, 1.84]}, "guest_off_its_site_Å": 0.14, "largest_move_of_a_host_atom_Å": 0.09, "the_cell's_moment_μB": 3, "moment_on_the_guest_μB": 2.32, "highest_filled_orbital": {"eV": 0.24, "percent_on_the_guest": 32}, "lowest_empty_orbital": {"eV": 2.09, "percent_on_the_guest": 19}}, "0": {"nearest_atoms_Å": {"O": [1.94, 1.94]}, "guest_off_its_site_Å": 0.0, "largest_move_of_a_host_atom_Å": 0.11, "the_cell's_moment_μB": 4, "moment_on_the_guest_μB": 2.9, "highest_filled_orbital": {"eV": 1.06, "percent_on_the_guest": 30}, "lowest_empty_orbital": {"eV": 2.41, "percent_on_the_guest": 5}}}}, "DD-RSH-CAM": {"moments_and_shares": "Hirshfeld's and Voronoi's, in our DFT code", "nearest_atoms_of_the_replaced_atom_Å": {"O": [1.84, 1.84]}, "by_charge": {"+2": {"is_settled": false, "nearest_atoms_Å": {"O": [1.85, 1.85]}, "guest_off_its_site_Å": 0.04, "largest_move_of_a_host_atom_Å": 0.08, "the_cell's_moment_μB": 2, "moment_on_the_guest_μB": 2.12, "highest_filled_orbital": {"eV": 0.89, "percent_on_the_guest": 2}, "lowest_empty_orbital": {"eV": 2.35, "percent_on_the_guest": 9}}, "+1": {"is_settled": false, "nearest_atoms_Å": {"O": [1.86, 1.86]}, "guest_off_its_site_Å": 0.01, "largest_move_of_a_host_atom_Å": 0.06, "the_cell's_moment_μB": 3, "moment_on_the_guest_μB": 2.2, "highest_filled_orbital": {"eV": 0.76, "percent_on_the_guest": 0}, "lowest_empty_orbital": {"eV": 3.23, "percent_on_the_guest": 4}}, "0": {"is_settled": false, "nearest_atoms_Å": {"O": [1.92, 1.92]}, "guest_off_its_site_Å": 0.0, "largest_move_of_a_host_atom_Å": 0.09, "the_cell's_moment_μB": 4, "moment_on_the_guest_μB": 2.82, "highest_filled_orbital": {"eV": 1.29, "percent_on_the_guest": 33}, "lowest_empty_orbital": {"eV": 3.24, "percent_on_the_guest": 3}}}}}, "structure": {"host": {"relaxed_in": "r²SCAN", "relaxed_by": "our DFT code", "origin_choice": 2, "cell": {"a": 4.247}, "sites": [["Cu", "4b", 0, 0, 0], ["O", "2a", 0.25, 0.25, 0.25]], "starting_structure": "a measured one from the Crystallography Open Database"}, "defect_in_r²SCAN": {"supercell_vectors_Å": [[0.0, -4.247, -8.493], [-8.493, 0.0, 4.247], [-4.247, 8.493, 0.0]], "the_16_nearest_atoms_from_the_guest_by_charge_Å": {"+2": [["O", -1.06, -1.07, -1.12], ["O", 1.13, 1.09, 1.02], ["Cu", -2.05, 0.01, 2.01], ["Cu", 0.02, -2.04, 2.03], ["Cu", -2.05, 2.04, -0.04], ["Cu", 2.1, -2.01, -0.02], ["Cu", 0.03, 2.07, -2.09], ["Cu", 2.09, 0.02, -2.08], ["Cu", 0.03, 2.14, 2.06], ["Cu", -2.12, -2.11, -0.01], ["Cu", 2.17, 0.01, 2.09], ["Cu", 0.05, -2.12, -2.15], ["Cu", -2.11, 0.01, -2.17], ["Cu", 2.18, 2.15, -0.07], ["O", -1.01, -0.99, 3.13], ["O", 1.05, -3.14, 0.98]], "+1": [["O", 1.2, 1.19, 0.82], ["O", -0.96, -1.01, -1.27], ["Cu", -2.03, 0.05, 1.95], ["Cu", 0.07, -2.04, 1.96], ["Cu", -2.03, -2.01, -0.13], ["Cu", 2.19, 0.06, 1.9], ["Cu", 0.07, 2.19, 1.91], ["Cu", -2.03, 2.15, -0.15], ["Cu", 2.19, -2.02, -0.14], ["Cu", -2.03, 0.11, -2.28], ["Cu", 0.15, -2.05, -2.32], ["Cu", 2.2, 0.09, -2.27], ["Cu", 0.07, 2.2, -2.29], ["Cu", 2.26, 2.26, -0.23], ["O", -0.99, -0.99, 3.06], ["O", -3.13, 1.1, 0.89]], "0, not settled": [["O", -1.17, -1.11, -1.11], ["O", 1.18, 1.11, 1.09], ["Cu", -2.06, -0.03, 2.09], ["Cu", -2.1, 2.07, -0.01], ["Cu", 2.1, -2.08, 0.0], ["Cu", 2.08, 0.01, -2.11], ["Cu", 0.0, 2.09, 2.1], ["Cu", 0.02, -2.08, -2.12], ["Cu", 0.0, -2.09, 2.11], ["Cu", 0.0, 2.08, -2.13], ["Cu", -2.13, -2.13, 0.07], ["Cu", 2.16, 2.15, -0.07], ["Cu", -2.15, 0.01, -2.16], ["Cu", 2.17, -0.01, 2.15], ["O", -3.17, 1.01, 1.05], ["O", 3.19, -1.02, -1.05]], "-1": [["O", 1.18, -0.93, -0.91], ["O", 1.14, 1.12, 1.18], ["Cu", -1.87, -1.75, -0.03], ["Cu", -1.9, -0.1, -1.76], ["Cu", -0.24, -1.95, -1.9], ["Cu", -1.82, 0.01, 2.17], ["Cu", -1.86, 2.21, 0.04], ["Cu", 0.29, 2.15, -2.03], ["Cu", 0.32, -2.05, 2.16], ["Cu", 2.26, 2.2, 0.18], ["Cu", 2.25, 0.09, 2.25], ["Cu", 0.18, 2.21, 2.32], ["O", -2.88, 1.2, 1.19], ["Cu", 2.69, 0.05, -2.09], ["Cu", 2.67, -2.15, 0.04], ["O", -0.73, -1.01, 3.3]]}}}, "notes": {"on all the methods": ["Charges from +4 to −2 were calculated, in a supercell of 54 atoms whose images lie 9.5 Å apart. There, at one mean-value k-point, away from Γ, VASP relaxed 85 defect structures with PBEsol, and then, with r²SCAN, the best at each charge that the defect held. A relaxation stops, often at its first step in the second functional, once it is predicted to gain under 4 meV more in the first or 8 meV in the second (16 after its first step), and that gain is counted. One that runs out of steps may have up to 50 meV left. The size correction (after Kumagai and Oba) uses a static permittivity of 9.2. Of the structures in PBEsol, 36 began from random distortions, at charges of +2, +1, 0, −1 and −2. Where PBEsol left other forms near the best there, the lowest few were relaxed in r²SCAN too. Last, four in PBEsol began from the best structure of a nearby charge. That stage found no clearly lower state that is counted. Since the first supercell's size can decide between close structures, one more of them, at a charge of +2, was relaxed in r²SCAN in a larger one too. No clearly lower state came of that.", "Only the nearest neighbours are listed, so longer bonds may be left out.", "Every value leaves out spin–orbit coupling, which in r²SCAN narrows the host's gap by 0.09 eV (11%).", "The host was relaxed with its symmetry kept. On a coarser k-mesh that both codes took, VASP's gap with the supercell's PAW files differs from our DFT code's in HSE06 by +0.007 eV (+0.4%), and in DD-RSH-CAM by +0.018 eV (+0.8%).", "DD-RSH-CAM's share of exact exchange comes from the electronic permittivity in r²SCAN, and wasn't made self-consistent. Fitted to the screening in the random-phase approximation on r²SCAN's bands, its inverse range is 1.37 Å⁻¹.", "The search can still miss a lower structure. In 91 settled defects of a random sample, twelve further random starting structures at each charge that they held lowered the least energy at some Fermi level by over 0.1 eV in 11, in r²SCAN's first supercell. The median of those falls was 0.4 eV (17% of the gap), and the largest 1.9 eV. Counting unstable charges too, 27 of 424 states fell by over 0.1 eV. This record's values include no such further random structures.", "To scale any error here, 0.1 eV is 4.9% of this crystal's gap in HSE06. The tests and other runs of ours that the methods' notes cite mostly used earlier builds of the programs."], "on r²SCAN": ["Aligned by the mean electrostatic potential, HSE06's valence-band top lies 0.82 eV below r²SCAN's, and its conduction-band bottom 0.42 eV above r²SCAN's, whose gap is 0.79 eV with the supercell's settings. Unless it is said below, a deep level stays put while those edges move, so its depth changes by that edge's shift.", "With r²SCAN, VASP also relaxed the states that are stable or nearly so in a larger supercell, of 120 atoms whose images lie 12.7 Å apart, and corrected them likewise. That changed their energies by +0.05 eV at +2, +0.05 eV at +1, +0.03 eV at 0 and +0.03 eV at −1. The results include those changes, while the structures and the relaxation that follows a capture are the first cell's. Any other charge takes the change of the nearest one that was repeated. Counting from the valence-band top, the first cell alone gave (+2/+1) at 0.44 eV; (+1/0) at 1.35 eV; (0/−1) at 1.41 eV.", "At a charge of +2, with two unpaired electrons and 79% of the atoms' spin on one V, it has 2 O at 1.87 Å, where Cu had 2 O at 1.84 Å. At a charge of +1, with three unpaired electrons and 73% of the atoms' spin on one V, it has 2 O at 1.88 Å, where Cu had 2 O at 1.84 Å. At a charge of 0, with four unpaired electrons and 76% of the atoms' spin on one V, it has 2 O at 1.96 Å, where Cu had 2 O at 1.84 Å. At a charge of −1, with three unpaired electrons and 74% of the atoms' spin on one V, it has 2 O at 1.75 to 1.99 Å, where Cu had 2 O at 1.84 Å, and lies 0.3 Å off the site, and one O atom has moved 2.0 Å off its site.", "At a charge of −2 it or the atoms near it can rearrange, but the best such structure that was found misses being stable by 0.31 eV where it comes nearest: it has 2 O at 1.68 to 1.91 Å, where Cu had 2 O at 1.84 Å, and lies 0.3 Å off the site, and one O atom has moved 2.0 Å off its site.", "These energies put the crystal 34 meV per atom above its competing phases of other formulas, so it is taken as level with them, which narrows the chemical potentials' range or fixes them.", "By the forces that set off that motion, the phonons' mean energy is 47 meV. That makes the band 0.17 eV wide at half its height in the cold, and 0.20 eV at 300 K. The two states' parabolas cross 3.2 eV up, which is the classical barrier to capture without light. Any error in HSE06's gap passes into these energies. Stiff modes rule the phonons' mean energy, and far softer ones the atoms' motion, so that Huang–Rhys factor can't be trusted. This isn't the light of a transition within V's own d or f shells, which wasn't calculated. In our tests of an earlier version of this method in GaN, emission peaks were 0.15 to 0.9 eV too low, or 4 to 26% of its gap.", "Where V has a partly filled d or f shell, its levels are less sure, since r²SCAN misplaces such a shell. The spin isn't settled, since in the first supercell, with no unpaired electrons the charge of 0 lies only about 0.11 eV higher than with four.", "O₂ is taken as no richer than at 1000 K and 1 bar, and all else is at 0 K.", "The level (+2/+1) lies inside r²SCAN's own valence band, and would leave the gap if it moved with that edge to HSE06's. The charge 0 is stable by only 0.04 eV, which is within this method's error, so it may not be stable at all.", "The chemical potentials rest on energies at 0 K in r²SCAN, by our DFT code, of the elements, the host and any competing phases, each relaxed within its symmetry and searched for lower magnetic states in small cells. Those phases were picked from lists of known and predicted crystals by earlier calculations and learned potentials' estimates, so one may have been missed. Unmeasured cells that seem to be only the host with a little of the guest weren't counted."], "on HSE06": ["Our DFT code then relaxed the perfect cell and ten of the defect's structures in HSE06, on the same lattice. The perfect cell's atoms moved by up to 0.01 Å, which gained 0.01 eV, and the defect's structures were given the same moves beforehand. The valence-band top is the perfect cell's highest level, moved by HSE06's step from its k-point to the true top, and the gap of 2.0 eV is HSE06's by our DFT code.", "At each structure's end our DFT code searched for a lower electronic state, with the net spin free. The atoms were held in that search, so it can miss a state that is lower only once they have moved. For the states that count it found none more than 0.03 eV lower.", "With r²SCAN, VASP also relaxed the states that are stable or nearly so in a larger supercell, of 120 atoms whose images lie 12.7 Å apart, and corrected them likewise. That changed their energies by +0.05 eV at +2, +0.05 eV at +1, +0.03 eV at 0 and +0.03 eV at −1. HSE06 wasn't run in that cell, and its energies at those charges are given the same changes. Any other charge takes the change of the nearest one that was repeated.", "As the Fermi level rises through the gap, the defect's charge goes from +1 to 0. (+1/0) lies 1.09 eV above the valence-band top and 0.95 eV below the conduction-band bottom. No negative state was found to be stable in the gap (though the crossing (0/−1) lies only 0.13 eV inside the conduction band).", "At a charge of +1, with three unpaired electrons and 73% of the atoms' spin on one V, it has 2 O at 1.84 Å, where Cu had 2 O at 1.84 Å. At a charge of 0, with four unpaired electrons and 72% of the atoms' spin on one V, it has 2 O at 1.94 Å, where Cu had 2 O at 1.84 Å.", "The defect's own relaxation in HSE06 gained 0.06 eV at +2, 0.04 eV at +1, 0.03 eV at 0, 0.11 eV at −1 and 0.17 eV at −2.", "At a charge of 0 the defect can capture a hole from the valence-band top, which frees 1.09 eV. The atoms then move, by 2.3 amu^½ Å in mass-weighted distance, and give 0.07 eV to phonons, so the emission peaks at 1.02 eV. They relax too little within the cell for the phonons' energy to be told from noise, but by a classical estimate the band is 0.14 eV wide at half its height at 300 K. As it came, that energy is 51 meV, for a Huang–Rhys factor of 1.4, which is only for information. The two states' parabolas cross 3.6 eV up, which is the classical barrier to capture without light. Any error in HSE06's gap passes into these energies. This isn't the light of a transition within V's own d or f shells, which wasn't calculated. With so little relaxation the barrier can't be told from noise either. This hybrid's light, as it's calculated here, wasn't checked against measurement.", "Where V has a partly filled d or f shell, its levels are less sure, since its starting structures and spins come from semilocal functionals, and a hybrid too can misplace such a shell."], "on DD-RSH-CAM": ["Our DFT code then relaxed the perfect cell and ten of the defect's structures in DD-RSH-CAM, on the same lattice. The perfect cell's atoms moved by up to 0.01 Å, which gained 0.01 eV, and the defect's structures were given the same moves beforehand. The valence-band top is the perfect cell's highest level, moved by DD-RSH-CAM's step from its k-point to the true top, and the gap of 2.3 eV is DD-RSH-CAM's by our DFT code. DD-RSH-CAM's share of exact exchange falls from 100% at short range to 12% at long range, which is the inverse of the crystal's electronic permittivity, and is half way between at 0.3 Å. In our tests DD-RSH-CAM gives Cu₂O its measured gap, but makes those of CuCl, CuBr and CuI 0.5 to 0.8 eV too wide.", "At each structure's end our DFT code searched for a lower electronic state, with the net spin held, since that search didn't finish in the perfect cell. The atoms were held in that search, so it can miss a state that is lower only once they have moved. For the states that count it found none more than 0.03 eV lower.", "With r²SCAN, VASP also relaxed the states that are stable or nearly so in a larger supercell, of 120 atoms whose images lie 12.7 Å apart, and corrected them likewise. That changed their energies by +0.05 eV at +2, +0.05 eV at +1, +0.03 eV at 0 and +0.03 eV at −1. DD-RSH-CAM wasn't run in that cell, and its energies at those charges are given the same changes. Any other charge takes the change of the nearest one that was repeated.", "As the Fermi level rises through the gap, the defect's charge seems to go from +2 to +1, then 0. (+2/+1) isn't settled, and came out 1.09 eV above the valence-band top and 1.26 eV below the conduction-band bottom. (+1/0) isn't settled, and came out 1.81 eV above the valence-band top and 0.53 eV below the conduction-band bottom. No negative state was found to be stable in the gap.", "That puts (+2/+1) 1.60 eV, (+1/0) 0.70 eV and (0/−1) 0.62 eV below HSE06's conduction-band bottom.", "At a charge of +2, with two unpaired electrons, it has 2 O at 1.85 Å, where Cu had 2 O at 1.84 Å. At a charge of +1, with three unpaired electrons, it has 2 O at 1.86 Å, where Cu had 2 O at 1.84 Å. At a charge of 0, with four unpaired electrons and 32% of the atoms' spin on one V, it has 2 O at 1.92 Å, where Cu had 2 O at 1.84 Å.", "The defect's own relaxation in DD-RSH-CAM gained 0.11 eV at +2, 0.12 eV at +1, 0.05 eV at 0, 0.25 eV at −1 and 0.34 eV at −2.", "The following capture's numbers are only for information, and aren't settled, since its level isn't. At a charge of +2 the defect can capture an electron from the conduction-band bottom, which frees 1.26 eV. The atoms then move, by 1.6 amu^½ Å in mass-weighted distance, and give 0.04 eV to phonons, so the emission peaks at 1.22 eV. They relax too little within the cell for the phonons' energy to be told from noise, but by a classical estimate the band is 0.10 eV wide at half its height at 300 K. As it came, that energy is 44 meV, for a Huang–Rhys factor of 0.8, which is only for information. The two states' parabolas cross 9.9 eV up, which is the classical barrier to capture without light. Any error in DD-RSH-CAM's gap passes into these energies.", "Where V has a partly filled d or f shell, its levels are less sure, since its starting structures and spins come from semilocal functionals, and a hybrid too can misplace such a shell. "]}, "run_times": ["HSE06 single point, with a search for lower states, in our DFT code, 2 runs (54 atoms): 329 to 1,026 s each on 8 vCPUs (AMD EPYC).", "HSE06 relaxation, with a search for lower states, in our DFT code, 11 runs (54 atoms): 165 to 4,456 s each on 8 vCPUs (AMD EPYC, Intel Xeon).", "HSE06 band edges of the host in our DFT code (6 atoms): 7 s on 16 vCPUs (AMD EPYC).", "DD-RSH-CAM single point, with a search for lower states, in our DFT code, 2 runs (54 atoms): 1,669 to 2,139 s each on 8 vCPUs (AMD EPYC).", "DD-RSH-CAM relaxation, with a search for lower states, in our DFT code, 12 runs (54 atoms): 234 to 6,700 s each on 8 vCPUs (AMD EPYC, Intel Xeon).", "DD-RSH-CAM band edges of the host in our DFT code (6 atoms): 8 s on 16 vCPUs (AMD EPYC).", "HSE06 single point of a reference in our DFT code, 2 runs (1 atoms): 21 to 38 s each on 8 vCPUs (AMD EPYC).", "r²SCAN single point, with a search for lower states, in our DFT code, 5 runs (54 atoms): 86 to 112 s each on 8 vCPUs (AMD EPYC, Intel Xeon).", "r²SCAN single point of a reference in our DFT code, 2 runs (1 atoms): 3 to 4 s each on 8 vCPUs (AMD EPYC)."]}